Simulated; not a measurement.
{"property": "XPS core-level shifts at a defect", "host": "monoclinic ZrO₂", "formula": "ZrO2", "space_group": "P2_1/c", "defect": "Sc on a site of Zr next to Ti on a site of Zr", "symbol": "Sc_Zr–Ti_Zr(-1)", "charge": -1, "series": ["Core-level shifts of Sc in monoclinic ZrO₂", "Core-level shifts of Ti in monoclinic ZrO₂", "Core-level shifts of the host's atoms around a guest on a site of Zr next to Ti on a site of Zr in monoclinic ZrO₂"], "method": "Every value is calculated by DFT, and not measured, in the plane-wave PAW program VASP 6.6.1. The cell has 144 sites, on a lattice from r²SCAN in our DFT code, with one mean-value k-point, a cutoff of 410 eV and the PAW files O, Sc_sv, Ti_sv and Zr_sv. The start is the lowest state of this charge in an earlier search of many sites, shapes and spins, in r²SCAN and HSE06. Its relaxation is in the meta-GGA r²SCAN, as a closed shell. That state's bonds, charges and core levels are used to choose at most three atoms, within 5.5 Å of the defect. On that structure, r²SCAN, the screened hybrid HSE06 and the GGA PBEsol give each one's binding energy as the difference of two total energies (ΔSCF), without and with a whole core hole. Its electron leaves the cell, the valence electrons relax, and the atoms and the other core electrons are held. The hole has no spin, and there is no spin–orbit coupling. Such an energy holds a constant of the PAW file, so only its shift is given, from a reference in the same supercell. Our own code aligns each cell with the perfect one by its far atoms' core levels, and takes out the potential of a charged defect's images, as Kumagai and Oba's point charges (Phys. Rev. B 89, 195205) in the crystal's calculated static permittivity. Bader charges are from critic2, with the smooth valence density summed in the whole density's basins, so they can differ from all-electron ones. The warm-ups start from neutral atoms' density, which in a charged cell draws a harmless warning from VASP's mixer (BRMIX).", "definitions": "A positive shift is to a higher binding energy. It's that between two peaks of one sample, with one Fermi level, in the limit of few defects. A defect that moves the Fermi level also moves all the peaks together, which isn't counted. A charged defect's own potential is counted, with no screening by free carriers or by a nearby defect of the other sign. The initial-state part is from the Kohn–Sham core level in the ground state, and the screening part is the rest, which is negative where the electrons screen the hole better than at the reference. The final state is the one that an SCF with a closed shell reached, and there are no satellites, widths or intensities. Few atoms lie beside a dilute defect, so a shift doesn't show that its peak could be seen. A small v is a vacancy.", "lab_check": "This method missed its lab check, whose mark was a mean miss of 25%. On 36 shifts of a host's atom with one or two known bonds changed, r²SCAN's mean miss was 0.63 eV, or 56% of the measured shifts' mean size (59% in HSE06 and 52% in PBEsol). Of the 34 that were measured at 0.3 eV or more, it gave 33 the right sign and 1 almost no shift, but it gave the smaller shift of Si–H in silicon the wrong sign. All are lines of O, C, Si, Ge or As, so no metal's line was checked, and none was measured at a lone defect in a bulk crystal. They are of the same bond at a surface, at an interface or in a film, where its strain, screening and charge differ. Our shift was too large in 13 of the 14 where our defect was charged (mostly O–H), and too small in 15 of the 22 where it was neutral. On 6 shifts between two forms of a guest, mostly in heavily doped or implanted samples, r²SCAN's mean miss was 2.55 eV (89%), with every sign right. Most of that miss is from two shifts in SiO₂ between forms of opposite charge, which it made about 2.5 times too large.", "known_error": "In our tests in r²SCAN, a cell about twice as large moved 35 shifts at 16 charged defects by a mean 0.02 eV (1.5% of their mean size) and at most 0.08, and 12 shifts at 6 neutral ones by a mean 0.04 eV (6%) and at most 0.15, at a deep defect in silicon. A cutoff of 600 eV with harder PAW files for the light elements moved 20 shifts by a mean 0.01 eV (0.7%). Like atoms' core levels in the perfect cells differ by up to 0.04 eV, and mostly by under 0.01, so a shift of under 0.1 eV means little. Searching 61 defects again, with three times the random moves, found a lower state at 7 of their 183 stable charges (4%).", "lines": [{"line": "Sc 2p", "atom": "Sc1", "which": "the defect's own Sc", "neighbours_in_r²SCAN": "7 O at 2.06 to 2.31 Å", "Bader_charge_in_r²SCAN_e": 2.12, "against": "the line of Sc_Zr(-1) in the same crystal", "shift_eV": {"r²SCAN": 0.13, "HSE06": 0.15, "PBEsol": 0.12}, "agreement_between_methods": "The three methods agree on the sign. They span 0.03 eV, or 22% of their mean size.", "parts_in_r²SCAN_eV": {"initial_state": 0.17, "screening": -0.04}, "alignment_and_images_included_in_r²SCAN_eV": -0.04, "reference_sites_in_r²SCAN": [{"neighbours": "7 O at 2.07 to 2.33 Å", "Bader_charge_e": 2.11}]}, {"line": "Ti 2p", "atom": "Ti2", "which": "the defect's own Ti", "neighbours_in_r²SCAN": "7 O at 1.83 to 2.37 Å", "Bader_charge_in_r²SCAN_e": 2.3, "against": "the line of Ti_Zr(0) in the same crystal", "shift_eV": {"r²SCAN": -0.28, "HSE06": -0.3, "PBEsol": -0.26}, "agreement_between_methods": "The three methods agree on the sign. They span 0.04 eV, or 14% of their mean size.", "parts_in_r²SCAN_eV": {"initial_state": -0.34, "screening": 0.06}, "alignment_and_images_included_in_r²SCAN_eV": -0.22, "reference_sites_in_r²SCAN": [{"neighbours": "7 O at 1.88 to 2.33 Å", "Bader_charge_e": 2.31}]}, {"line": "O 1s", "atom": "O3", "which": "the O whose bonds the defect changes most, or one of several such, which is on or near a site of its own, 1.8 Å from the nearest part of the defect", "neighbours_in_r²SCAN": "1 Ti at 1.83 Å, 1 Sc at 2.16 Å and 1 Zr at 2.19 Å", "Bader_charge_in_r²SCAN_e": -1.2, "against": "the line of O on the same kind of site in the perfect crystal", "shift_eV": {"r²SCAN": -0.15, "HSE06": -0.14, "PBEsol": -0.16}, "shift_from_the_mean_line_of_all_its_sites_eV": {"r²SCAN": -0.38, "HSE06": -0.39, "PBEsol": -0.39}, "agreement_between_methods": "The three methods agree on the sign. They span 0.02 eV, or 13% of their mean size.", "parts_in_r²SCAN_eV": {"initial_state": 0.1, "screening": -0.25}, "alignment_and_images_included_in_r²SCAN_eV": -0.27, "reference_sites_in_r²SCAN": [{"share": 0.5, "neighbours": "4 Zr at 2.15 to 2.27 Å", "Bader_charge_e": -1.36, "shift_from_the_mean_eV": 0.22}, {"is_this_atom's": true, "share": 0.5, "neighbours": "3 Zr at 2.05 to 2.16 Å", "Bader_charge_e": -1.3, "shift_from_the_mean_eV": -0.22}]}], "structure_in_r²SCAN": {"shape": "One Sc lies on a 7-fold site of Zr, with 7 O at 2.06 to 2.31 Å. One Ti lies on a 7-fold site of Zr, with 7 O at 1.83 to 2.37 Å. Those two atoms are 3.81 Å apart.", "largest_force_eV_per_Å": 0.03, "triplet_above_the_closed_shell_at_this_structure_and_k_point_eV": 3.78, "nearest_and_most_shifted_atoms": {"columns": "atom, x, y and z (Å from the defect's middle), Bader charge (e), and initial-state shift (eV; O 1s, Sc 2p, Ti 2p and Zr 3d) from its own site in the perfect crystal, or for one of the defect's own atoms from its reference", "rows": ["Sc1 1.400 -1.273 -0.222 +2.12 +0.17", "Ti2 -1.400 1.273 0.223 +2.30 -0.34", "O3 -0.375 -0.066 -0.492 -1.20 +0.10", "O4 0.138 2.414 0.493 -1.24 +0.04", "O5 -0.755 0.679 2.053 -1.25 +0.01", "O6 0.207 -2.778 0.533 -1.30 -0.42", "O7 -2.130 2.715 -1.131 -1.33 -0.20", "O8 -3.006 0.254 1.141 -1.33 -0.18", "O9 0.614 -1.953 -2.094 -1.30 -0.31", "O10 2.081 0.212 1.202 -1.36 -0.36", "O11 2.996 -2.411 -1.215 -1.36 -0.37", "O12 2.524 0.288 -1.447 -1.35 -0.28", "O13 2.580 -2.361 1.445 -1.35 -0.35", "O14 -2.676 0.229 -1.462 -1.33 -0.34", "O15 -2.601 2.906 1.452 -1.33 -0.30", "Zr16 0.974 1.747 2.402 +2.66 -0.13"]}, "references": {"Sc_Zr(-1)": "One Sc lies on a 7-fold site of Zr, with 7 O at 2.07 to 2.33 Å.", "Ti_Zr(0)": "One Ti lies on a 7-fold site of Zr, with 7 O at 1.88 to 2.33 Å."}, "primitive_cell_Å": ["5.1534 0.0000 -0.0098", "0.0000 5.2249 0.0000", "-0.8617 0.0000 5.2606"], "supercell_matrix": [[-1, -2, -1], [1, -2, 1], [-2, 1, 1]], "nearest_image_Å": 12.5}, "run_times": ["r²SCAN relaxation in VASP, with core levels and a triplet's single point, 3 runs (144 atoms): 731 to 1,482 s each on 16 vCPUs (AMD EPYC).", "r²SCAN relaxation of the perfect cell in VASP, with core levels and Bader charges (144 atoms): 405 s on 16 vCPUs (AMD EPYC).", "r²SCAN single point in VASP, and its Bader charges in critic2, 4 runs (144 atoms): 182 to 312 s each on 16 vCPUs (AMD EPYC, Intel Xeon).", "r²SCAN single points without a core hole and with each, in VASP, from a semilocal warm-up, 4 runs (144 atoms): 495 to 2,140 s each on 16 vCPUs (AMD EPYC, Intel Xeon).", "HSE06 single point without a core hole, in VASP, from a semilocal warm-up, 4 runs (144 atoms): 667 to 1,444 s each on 16 vCPUs (AMD EPYC, Intel Xeon).", "HSE06 single point with a core hole, in VASP, from a semilocal warm-up, 7 runs (144 atoms): 843 to 8,249 s each on 16 vCPUs (AMD EPYC, Intel Xeon).", "PBEsol single points without a core hole and with each, in VASP, from a semilocal warm-up, 4 runs (144 atoms): 289 to 648 s each on 16 vCPUs (AMD EPYC, Intel Xeon).", "PBEsol single point without a core hole, in VASP, from a semilocal warm-up (144 atoms): 140 s on 16 vCPUs (AMD EPYC)."]}